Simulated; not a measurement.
{"fragment": "TiH(NH2)", "formula": "TiH3N", "face": "TiN(100)", "about": "Part of a network of reactions for the thermal atomic layer deposition of TiN on itself. The slab was cut from the crystal at rev-vdW-DF2's lattice (a = 4.230 Å), and is 6.4 Å thick, with its lowest 50% of atoms held and N and Ti outermost. In rev-vdW-DF2 it had the lowest surface energy of 6 endings with the film's own formula, of 6 low-index faces that aren't polar, each in its smallest cell. In rev-vdW-DF2's tests of this slab with Cl, CO and an adatom, a finer k-mesh than the energies' moved an energy of adsorption by up to 0.03 eV (1.4%), a wider cell (where the site was the same) by 0.010 eV (0.5%), and more held layers by 0.12 eV (6.2%), where the percentages are of those energies' mean size. Its low work function can bring the program's warning of density in the vacuum, but 7.5 Å more vacuum moved the energies of NH₃, NH₂ and Br by under 0.001 eV (0.1% of their binding). Vibrations are taken on a rigid slab, so by the reduced mass the stretch of a bond to one of its N, other than H's, can be a quarter or more too low.", "method": "Plane-wave PAW DFT. rev-vdW-DF2 made the structures and vibrations, from starts that learned potentials proposed, and r²SCAN+rVV10, optB88-vdW and RPBE are single points on those structures. optB88-vdW is close kin to rev-vdW-DF2, so their agreement shows little, and RPBE has no dispersion, so it binds large fragments too weakly. A star marks what is adsorbed. Each fragment is alone in its cell on a clean face, where a film that grows is crowded and rough. Energies are electronic, with no zero-point energy unless they say so. The slab is Ti48N48, with its lowest 48 atoms held, in a cell of 1.07 nm² by 22.5 Å, with a dipole correction. Its k-mesh is 2×2 shifted for structures and 3×3 for energies, which are extrapolated from a Gaussian smearing of 0.2 eV. Each energy had a search for lower electronic states. rev-vdW-DF2's also tested for a magnet, and the other methods have spin only where it found one. Free molecules and solids were relaxed in rev-vdW-DF2 too, in cells and meshes of their own, and each method has one cutoff for them and the slab. Atoms count as bonded within 1.22 times the sum of their covalent radii plus 0.1 Å, and hollows of different stacking aren't told apart. Wavenumbers are with the slab held still, so by the reduced mass the stretch of a bond to one of its atoms is too low, by up to about half where that atom is much the lighter.", "search": "The learned potential PET-MAD relaxed 40 starts, which were made by docking it at random sites. It then tried 16 changes to the lowest. Another learned potential relaxed 96 more starts. DFT relaxed 2 of the proposed structures.", "known_errors": ["Against 9 binding energies of H, O and small molecules on Ru, Rh and Ir, derived from measurements, the mean absolute error was 0.33 eV (29% of the mean size) in rev-vdW-DF2, 0.49 (43%) in r²SCAN+rVV10, 0.33 (29%) in optB88-vdW and 0.29 (25%) in RPBE. In rev-vdW-DF2, all of them were too strong. RPBE's error is mostly that of NH₃ and two alkanes, which it binds too weakly or not at all. In rev-vdW-DF2, 7 differences between them of over 0.2 eV (0.61 on average) were 25% off, and 100% had the right sign. So rev-vdW-DF2 missed our pass mark (0.2 eV and 25%, with differences under 50% off and 85% right in sign). Trends between faces are barely tested. No measured case had a halogen, a precursor or a large ligand, or was on Mo or a compound.", "In all 26 whole reactions that were checked against tabulated enthalpies (of metal halides, carbonyls and RuO₄), all four methods put the way from the gaseous precursor to the film too far uphill, by a mean 1.6 to 1.9 eV a molecule (47% to 57% of the mean size). Their spread doesn't show this error, and how it's shared among the steps is unknown.", "A random 75 early fragments were searched again, about three times as hard and from another seed. In rev-vdW-DF2 that found a state over 0.1 eV lower (3% of a mean formation energy) in 6 of them, by at most 0.8 eV. The larger ones among them had had about 50 to 65 starts on PET-MAD, where later ones have 112."], "formation_energy_eV": {"reaction": "Ti(solid) + NH3(g) → TiH(NH2)*", "rev-vdW-DF2": -0.72, "r²SCAN+rVV10": -0.93, "optB88-vdW": -0.89, "RPBE": 0.04, "range": "0.97 eV, 150% of their mean size (0.21 eV without RPBE)", "signs": "differ, but only by RPBE's"}, "in_rev-vdW-DF2": {"bonded": "Ti to 1 N and 4 Ti; H to 1 Ti; N to 1 Ti", "bonds_to_the_slab_Å": {"Ti1–N(s)": [1.86], "Ti1–Ti(s)": [2.87, 2.9, 2.92, 2.92], "H2–Ti(s)": [1.96], "N3–Ti(s)": [2.25]}, "own_bonds_Å": {"Ti1–H2": 1.89, "Ti1–N3": 2.04, "N3–H4": 1.02, "N3–H5": 1.02}, "bader_charge_e": -0.08, "bader_charges_e": {"Ti1": 1.16, "H2": -0.61, "N3": -1.31, "H4": 0.34, "H5": 0.34}, "work_function_eV": {"clean": 3.17, "with_it": 3.13}, "d_band_centre_of_the_bonded_atoms_when_clean_eV": 0.79, "largest_move_of_a_slab_atom_Å": 0.16, "wavenumbers_cm-1": "76 125 159 279 350 395 528 553 569 593 981 1292 1451 3349 3435", "poses_and_their_eV_above_it_on_the_structures_mesh": [["Ti to 1 N and 4 Ti; H to 1 Ti; N to 1 Ti", 0.0], ["Ti to 1 N and 4 Ti; H to 1 Ti; N to 1 Ti", 0.38]], "structure_Å": "Ti1 0.00 0.00 1.83; H2 -1.85 -0.36 1.90; N3 1.96 0.40 2.22; H4 2.56 -0.32 2.63; H5 2.23 1.31 2.62; Ti(s) -2.13 -0.42 -0.05; Ti(s) -0.39 2.17 -0.09; Ti(s) 2.19 0.44 -0.02; Ti(s) 0.47 -2.16 -0.09; N(s) 0.03 0.01 -0.03"}, "run_times": ["a search for a fragment's poses with the learned potential PET-MAD (101 atoms): 169 s on 16 vCPUs (AMD EPYC).", "relaxations with a learned potential, and not DFT (101 atoms): 14 s on one shared H100.", "rev-vdW-DF2 relaxation of a slab, 3 runs (96 to 101 atoms): 72 to 339 s each on 16 vCPUs (AMD EPYC, Intel Xeon).", "rev-vdW-DF2 single point on a slab, with a search for lower electronic states, 3 runs (96 to 101 atoms): 50 to 634 s each on 16 vCPUs (AMD EPYC, Intel Xeon).", "r²SCAN+rVV10 single point on a slab, with a search for lower electronic states, 2 runs (96 to 101 atoms): 131 to 168 s each on 16 vCPUs (AMD EPYC).", "optB88-vdW single point on a slab, with a search for lower electronic states, 2 runs (96 to 101 atoms): 99 to 105 s each on 16 vCPUs (Intel Xeon).", "RPBE single point on a slab, with a search for lower electronic states, 2 runs (96 to 101 atoms): 46 to 47 s each on 16 vCPUs (AMD EPYC, Intel Xeon).", "rev-vdW-DF2 force constants of an adsorbate by finite differences in the DFT code (101 atoms): 439 s on 16 vCPUs (AMD EPYC)."]}